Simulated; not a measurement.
{"property": "segregation of a dopant, solute or vacancy to a planar fault", "host": "Ag", "host_structure": "fcc", "fault": "coherent twin boundary on (1 1 1)", "guest": "Zn on a site of Ag", "series": ["Guests on sites of Ag at the coherent twin boundary on (1 1 1) in fcc Ag"], "definition": "A segregation energy is that of the cell with the guest at a site, less that with it at the reference, 7.1 Å from the fault's middle. A negative one means that the fault binds the guest.", "method": "r²SCAN in VASP 6.6.1, with plane waves and PAW, in a fixed periodic cell of 168 sites, in which the faults lie 17 Å apart and the guest 10.1 Å from its images. The learned potential PET-MAD, which knows no charge, relaxed 12 starts, with the guest or its neighbours pushed off each site. r²SCAN relaxed every atom, from each ideal site, with no shake to break a start's symmetry. It took the PAW files Ag and Zn, and our own optimiser moved the atoms. Any Bader charges are critic2's, on VASP's grid, and any moments are within the PAW spheres. The plane waves had a cutoff of 350 eV, with Gaussian smearing of 0.2 eV, and energies are taken to zero width. It was relaxed on 4×4×1 k-points, and its energy is on 6×6×2. Each final structure was run with and without spin, on the coarser mesh, and the lower state kept. PBEsol and RPBE repeated the main sites as single points on r²SCAN's structures, at 350 and 350 eV. The structures were scaled by 0.987 for PBEsol and 1.026 for RPBE, which brings the pure host to that functional's own volume. There is no spin–orbit coupling, and no vibration or temperature. Neighbours are listed out to 3.54 Å, or to 1.22 times the nearest one's distance if that is more. The clean fault's and the perfect crystal's values are from smaller cells, with their own meshes and cutoffs.", "known_errors": "No segregation energy has been checked directly. The changes that they imply in an intrinsic fault's energy missed their check against four measured alloys of Cu and Ag, with 5 to 10% of solute: all fell, as measured, but the median error was 75% (8 mJ/m²), and the three of Cu fell too far. Wider or longer cells, or denser k-meshes, moved the energies of ten substitutional solutes in nonmagnetic elemental metals by 0.005 eV (5%) on average, and at most by 0.02. Larger cells weren't tried in compounds. A search with three times the starts and no symmetry changed one of 13 cases drawn at random, none of them an interstitial, by over 0.01 eV. That was Ni in TiN, by 0.06, which can leave its site in several directions. A metal's expansion is an estimate, corrected by the finer mesh's stress and a guessed stiffness, and can differ by 0.05 Å from its relaxed structure's. Any checks and tests that are quoted were made in another program, our DFT code, on like cells. On six nonmagnetic solutes in metals, the two programs' segregation energies differed on average by 0.005 eV (6%) in r²SCAN, and 0.006 (9%) in PBEsol and RPBE.", "segregation_energy_on_the_site_nearest_the_fault's_middle_eV": {"r2SCAN": -0.011, "PBEsol": -0.015, "RPBE": -0.009}, "agreement": "A method is within 0.01 of zero, so the sign is unsure. They span 0.006, or 51% of their mean size.", "sites": [{"height_ang": 0.0, "segregation_energy_eV": {"r2SCAN": -0.011, "PBEsol": -0.015, "RPBE": -0.009}, "r2SCAN": {"without_the_guest": {"stacking": "hexagonal", "neighbours_ang": "6 Ag at 2.904, 6 Ag at 2.909"}, "neighbours_ang": "12 Ag at 2.876", "move_off_the_site_ang": 0.0, "bader_charge_e": 0.3, "segregation_on_the_coarser_mesh_eV": -0.007}}, {"height_ang": -2.38, "segregation_energy_eV": {"r2SCAN": 0.0, "PBEsol": -0.004, "RPBE": 0.0}, "r2SCAN": {"without_the_guest": {"stacking": "cubic", "neighbours_ang": "9 Ag at 2.904, 3 Ag at 2.909"}, "neighbours_ang": "12 Ag at 2.876", "move_off_the_site_ang": 0.0, "bader_charge_e": 0.3, "segregation_on_the_coarser_mesh_eV": 0.001}}, {"height_ang": -4.75, "segregation_energy_eV": {"r2SCAN": -0.001}, "r2SCAN": {"without_the_guest": {"stacking": "cubic", "neighbours_ang": "12 Ag at 2.905"}, "neighbours_ang": "12 Ag at 2.876", "move_off_the_site_ang": 0.0, "bader_charge_e": 0.3, "segregation_on_the_coarser_mesh_eV": 0.001}}, {"height_ang": -7.12, "role": "the reference", "stands_at_eV": 0.0, "r2SCAN": {"without_the_guest": {"stacking": "cubic", "neighbours_ang": "12 Ag at 2.905"}, "neighbours_ang": "6 Ag at 2.874, 6 Ag at 2.877", "move_off_the_site_ang": 0.0, "bader_charge_e": 0.3}}], "clean_fault_r2SCAN": {"energy_mJ_per_m2": 9.3, "expansion_along_the_normal_ang": 0.01, "volume_for_each_site_ang3": 17.33}, "perfect_crystal_r2SCAN": {"space_group": "Fm-3m (225)", "unstrained_cell_to_which_the_indices_refer": {"a_ang": 4.106, "b_ang": 4.106, "c_ang": 4.106, "alpha": 90.0, "beta": 90.0, "gamma": 90.0}, "bulk_modulus_at_fixed_shape_and_sites_GPa": 103}, "structures_r2SCAN": {"about": "The atoms are those nearest the guest, in Å from it, with z along the fault's normal.", "cell_ang": [[8.711, -5.029, 0.0], [0.0, 10.058, 0.0], [0.0, 0.0, 33.229]], "at_a_height_of_0.0_ang": ["Zn 0.000 0.000 0.000", "Ag 1.437 0.830 -2.348", "Ag 1.437 0.830 2.348", "Ag 0.000 -1.659 -2.348", "Ag 0.000 -1.659 2.348", "Ag -1.437 0.830 -2.348", "Ag -1.437 0.830 2.348", "Ag 1.435 2.493 0.000", "Ag 2.876 -0.004 0.000", "Ag -1.442 -2.489 0.000", "Ag 1.442 -2.489 0.000", "Ag -2.876 -0.004 0.000", "Ag -1.435 2.493 0.000", "Ag -2.910 -1.680 -2.378", "Ag -2.910 -1.680 2.378", "Ag 2.910 -1.680 -2.378", "Ag 2.910 -1.680 2.378", "Ag 0.000 3.360 -2.378", "Ag 0.000 3.360 2.378", "Ag 2.898 3.350 -2.372", "Ag 2.898 3.350 2.372", "Ag 4.350 0.835 -2.372", "Ag 4.350 0.835 2.372", "Ag -1.450 -0.837 -4.738", "Ag 4.352 2.512 0.000", "Ag -1.450 -0.837 4.738", "Ag -1.452 -4.185 -2.372", "Ag -1.452 -4.185 2.372", "Ag 1.450 -0.837 -4.738", "Ag 1.450 -0.837 4.738"], "at_the_reference": ["Zn 0.000 0.000 0.000", "Ag -1.437 -0.830 2.345", "Ag 1.437 -0.830 2.345", "Ag 0.000 1.659 2.345", "Ag 1.437 0.829 -2.349", "Ag 0.000 -1.659 -2.349", "Ag -1.437 0.829 -2.349", "Ag 1.438 2.491 -0.003", "Ag 2.877 0.000 -0.003", "Ag -1.438 -2.491 -0.003", "Ag 1.438 -2.491 -0.003", "Ag -2.877 0.000 -0.003", "Ag -1.438 2.491 -0.003", "Ag 2.908 1.679 2.372", "Ag 0.000 -3.358 2.372", "Ag -2.908 1.679 2.372", "Ag -2.908 -1.679 -2.376", "Ag 2.908 -1.679 -2.376", "Ag 0.000 3.358 -2.376", "Ag 1.450 0.837 4.734", "Ag 0.000 -1.674 4.734", "Ag -1.450 0.837 4.734", "Ag -4.350 -0.835 2.365", "Ag -2.899 -3.350 2.365", "Ag 2.899 -3.350 2.365", "Ag 4.350 -0.835 2.365", "Ag -1.452 4.185 2.365", "Ag 1.452 4.185 2.365", "Ag 2.899 3.350 -2.370", "Ag 4.350 0.835 -2.370"]}, "run_times": ["r²SCAN relaxation of the perfect crystal, in VASP (1 atoms): 360 s on 16 vCPUs (AMD EPYC).", "r²SCAN relaxation of a fault, with single points of it and of the perfect crystal, in VASP (14 atoms): 1,988 s on 32 vCPUs (AMD EPYC).", "a search of a guest's sites and forms on the learned potential PET-MAD (168 atoms): 46 s on 16 vCPUs (AMD EPYC).", "r²SCAN runs of the wide cell without a guest, in VASP, 2 runs (168 atoms): 3,974 to 20,328 s each on 32 vCPUs (AMD EPYC, Intel Xeon).", "r²SCAN relaxation and single point of a guest at one site, in VASP, 4 runs (168 atoms): 14,187 to 16,020 s each on 32 vCPUs (AMD EPYC).", "PBEsol search for the perfect crystal's volume, in VASP (1 atoms): 79 s on 16 vCPUs (AMD EPYC).", "PBEsol single points on r²SCAN's structures, in VASP, 3 runs (168 atoms): 4,271 to 6,137 s each on 32 vCPUs (AMD EPYC, Intel Xeon).", "RPBE search for the perfect crystal's volume, in VASP (1 atoms): 108 s on 16 vCPUs (AMD EPYC).", "RPBE single points on r²SCAN's structures, in VASP, 3 runs (168 atoms): 4,031 to 6,652 s each on 32 vCPUs (AMD EPYC, Intel Xeon)."]}